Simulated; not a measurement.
{"formula": "K3AlF6", "space_group": "Fm-3m", "property": "spin–orbit splittings at the band edges", "method": {"name": "r²SCAN with spin–orbit coupling", "program": "dft", "known_error": "In our tests on 11 semiconductors with no atom heavier than tellurium, r²SCAN's split-off energies were typically 5% under the measured ones (in Carrier and Wei, arXiv:cond-mat/0403409), while its gaps are usually too narrow, and its spin splittings have had only one test against measurement (Sakano et al., arXiv:1205.3005)."}, "notes": ["The bands, and so the gap, were made self-consistent with spin–orbit coupling, with no atom moved.", "The crystal has an inversion, which with time reversal keeps every level twofold, so no band's spins are split.", "The remaining notes are on the crystal's structure and ground state.", "A real form can lie above another if it is made at high pressure or temperature. DFT can also misrank two forms, as r²SCAN puts rutile above anatase, and hcp Co above bcc.", "The gap of a halide in r²SCAN is typically 25 to 35% too narrow, by our tests."], "caution": "The crystal's structure or ground state is in some doubt; see the notes after the results.", "values": {"r²SCAN_gap_without_the_coupling_eV": 7.42, "r²SCAN_gap_with_the_coupling_eV": 7.41, "valence_top_at": "Γ", "conduction_bottom_at": "Γ", "valence_split_off_energy_eV": 0.032, "valence_spin_splitting_meV": 0, "valence_spin_splitting_coefficient_α_eV_Å": 0, "conduction_spin_splitting_meV": 0, "conduction_spin_splitting_coefficient_α_eV_Å": 0}, "structure": {"cell": {"a": 8.546}, "sites": [["K", "4a", 0, 0, 0], ["K", "8c", 0.25, 0.25, 0.25], ["Al", "4b", 0.5, 0.5, 0.5], ["F", "24e", 0.2885, 0, 0]], "relaxed_in": "r²SCAN", "starting_structure": "a calculated one from the Materials Project"}, "ground_state": {"method": "r²SCAN", "program": "dft", "energy_above_hull_meV_per_atom": 18, "magnetic_order": "none"}, "notes_on_the_results": {"notes": ["Without the coupling, the valence edge at Γ is a threefold level. With it, the edge there is fourfold, counting spins, and a twofold level lies 32 meV lower, which is the split-off energy.", "Without the coupling, the conduction edge isn't a threefold level that lies clear of the other bands, so it gets no split-off energy.", "The remaining notes are on the crystal's structure and ground state.", "The crystal lies 18 meV per atom above another structure of this formula, one from the Materials Project in space group I4/m."]}, "run_times": {"this_property": ["r²SCAN+SOC single point with band energies (10 atoms, 4×4×4 k-mesh, with a search for the band edges over many further k-points): 10 s on 16 vCPUs (AMD EPYC)."]}}